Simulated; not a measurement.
{"formula": "Cu3Ag", "space_group": "C2/m", "property": "orbital make-up of the electronic states", "method": {"name": "r²SCAN, with Löwdin's projections of the states", "program": "our DFT code", "known_error": "In our tests on 61 crystals, our DFT code and VASP agreed within 0.05 eV on a centre and 1 point on a share nine times in ten, but another choice of orbitals often changes a share by 10 to 60% of itself, and typically moves a centre by 0.1 eV, or by 0.3 for an early metal's d and 0.7 for a metal's p."}, "notes": ["Our DFT code projects the states on free atoms' orbitals, made orthogonal by Löwdin's method, and our own script averages over energy, so counts and shares are approximate.", "A shell's centre is the mean energy of the middle 80% of its filled states, over all its element's atoms, and its marks are the means around their 10% and 90% points. Its count includes its share of the bonds, so a formally empty shell has one too.", "Energies are from the Fermi level, and states are counted down to −12 eV. A shell may have gaps between its marks, so its centre is a mean and needn't be a level. Weight in a distant band can pull a mark far out, and the centre too.", "Densities of states are of both spins, and are converged to about 5%, except beside narrow peaks and in dips. Those at the Fermi level are averaged over about 0.1 eV, so beside a steep edge they take in its tail."], "caution": "Some of these results are doubtful; see the notes after them.", "values": {"filled_shells": {"Cu 3d": {"electrons_per_atom": 9.8, "centre_eV": -2.78, "lower_mark_eV": -4.3, "upper_mark_eV": -1.8}, "Ag 4d": {"electrons_per_atom": 9.8, "centre_eV": -5.35, "lower_mark_eV": -6.4, "upper_mark_eV": -2.9}}, "states_at_the_fermi_level_per_eV_per_atom": 0.28, "mean_states_per_eV_per_atom_in_ranges_from_the_fermi_level": {"−1.5 to 0 eV": 0.31, "−0.3 to 0 eV": 0.28, "0 to 0.3 eV": 0.27, "0 to 1.5 eV": 0.26}, "shares_at_the_fermi_level_percent": {"Cu 3d": 25, "Ag 4d": 5, "the rest": 71}, "states_at_the_fermi_level_per_eV_per_atom_of_its_element": {"Cu 3d": 0.092, "Ag 4d": 0.051}}, "structure": {"cell": {"a": 8.475, "b": 3.643, "c": 7.516, "beta": 116.76}, "sites": [["Cu", "4i", 0.1182, 0, 0.4406], ["Cu", "4i", 0.1317, 0, 0.9342], ["Cu", "4i", 0.3795, 0, 0.3211], ["Ag", "4i", 0.3734, 0, 0.8055]], "relaxed_in": "r²SCAN", "starting_structure": "a calculated one from the Open Quantum Materials Database"}, "ground_state": {"method": "r²SCAN", "program": "our DFT code", "energy_above_hull_meV_per_atom": 97, "magnetic_order": "none"}, "notes_on_the_results": {"notes": ["Within 1.5 eV of the Fermi level the density of states, per eV and atom and averaged over about 0.1 eV, is highest (0.42) at the lower end of that range. Within 1.5 eV of the Fermi level it is lowest (0.24) at the upper end of that range.", "The rest of the states lies in shells that aren't named, such as most elements' outer s, or in no orbital, as between the atoms. At the Fermi level it is so large that the named shells are a poor description. Most metals' empty p shells aren't projected on, so their neighbours' counts and shares take in part of that weight.", "The remaining notes are on the crystal's structure and ground state.", "Another structure of this formula, one from OQMD in space group P4/nmm, lies 39 meV per atom below the crystal."]}, "run_times": {"this_property": ["Our DFT code, r²SCAN single point with density of states (8 atoms, 11×11×11 k-mesh, 20×20×20 k-mesh for the density of states): 84 s on 16 vCPUs (AMD EPYC)."]}}